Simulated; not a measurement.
{"subject": "Diffusion of one Co adatom at a B step (with a triangular microfacet) of Ti(0001)", "series": ["Adatoms at a B step (with a triangular microfacet) of Ti(0001), in which the adatom changes", "Co adatoms at a B step (with a triangular microfacet) of metals' close-packed faces, in which the substrate's metal changes"], "substrate": "The cell has Ti₁₀₈ and one adatom, in 8.70 × 20.62 Å at 90°, and is 25.3 Å high. It was cut from the hcp crystal (a = 2.901 Å in PBEsol, and r²SCAN+rVV10's c/a of 1.580), with close-packed rows along x, and its lowest 54 atoms are held. The slab is the vicinal (1 0 -1 8) face, whose straight steps have no kinks and lie only four or five rows apart. In PBEsol the slab's moments of over 0.3 μB are of both signs. The clean slab was relaxed in each semilocal method, also from one random shake, which found nothing lower by over 0.02 eV. No other reconstruction was tried, whatever the real face does.", "method": {"PBEsol": "Plane-wave PAW in the DFT code, with a cutoff of 420 eV (the middle of a smooth one), 4 × 2 k-points shifted off Γ, Gaussian smearing of 0.15 eV extrapolated to zero, and a dipole correction. Spin is collinear, with a free moment. Each site and saddle is converged to 0.03 eV/Å on DFT's own forces, and each saddle's DFT curvature along its path is negative or nearly zero, unless a doubt says otherwise. Forces had an SCF tolerance of 1e-6 eV an atom, which is looser than the default. Each energy had the default, and the program's search for lower electronic states. In a magnetic slab that search keeps the order of the slab's moments.", "r²SCAN+rVV10": "Converged in the same way at its own lattice constant (+0.9%), with a cutoff of 510 eV. PBEsol's points didn't give its barriers, so it had a search of its own, from those paths.", "RPBE": "Converged in the same way at its own lattice constant (+2.3%), with a cutoff of 420 eV. PBEsol's points didn't give its barriers, so it had a search of its own, from those paths.", "search": "The learned potential PET-OMat-S v1.0.0, corrected to this case's 40 PBEsol points, proposed the structures. From 21 unlike places it found 5 sites and traced 5 paths between sites, and 1 exchange with one surface atom, of which DFT followed the lowest if it came within about 0.6 eV of the hops. Every energy here is DFT's, but which sites a saddle joins, and the stability of each point in other directions, rest on that corrected potential.", "left_out": "The energies have no zero-point or thermal part, and no spin–orbit coupling. The cell is neutral, and the surface has no defects but those named."}, "known_errors": ["Against 5 measured barriers along steps, r²SCAN+rVV10's median error is 35% (0.27 eV), and against 10 measured Ehrlich–Schwoebel barriers it is 0.15 eV (120% of their mean size), with 0.68 eV the worst. PBEsol's are 39% and 136%, and RPBE's 30% and 98%. Always guessing the median measured value would err by 18% and 0.05 eV (44%), so both miss our marks. It was noticed afterwards that one measured descent probably counts from a trap at the step's brink. Counted so, r²SCAN+rVV10's median error falls to 0.10 eV (85%), which still misses. Real steps have kinks, at which descent can be easier. On flat faces, mostly of metals, r²SCAN+rVV10's barriers have a median error of 26% against 87 measurements, which misses our mark of 20%.", "Against 26 measured adsorption energies of metal atoms, nearly all on metals, r²SCAN+rVV10's median error is 26% (0.53 eV; always guessing the measured median gives 15%), and it binds too strongly in 21. That misses our mark of 10%.", "A harder search from other starts, begun on another potential, was made for 7 random cases of this sort (1 slower one had not ended, and may do worse). It changed none of 27 barriers by over 0.03 eV, and 1 more had a value in only one of the searches. Rearranged structures are only met by chance, and it met one over 0.1 eV below the usual search's lowest in none of those cases.", "In 4 random cases at steps, one more layer with a finer k-mesh and more vacuum changed barriers by a mean of 0.02 eV (4% of their mean size) and at most 0.05 eV, and adsorption energies by a mean of 0.01 eV (1% or less of their mean size) and at most 0.01 eV. It changed one case's Ehrlich–Schwoebel barriers by more, from +0.09 to -0.06 eV by a hop, and from -0.07 to -0.16 by exchange. Wider terraces weren't tried. "], "meanings": "An adsorption energy is from the clean slab and the free atom, and is negative where the atom binds. The terrace's hop runs along the step, between the first and second rows behind the edge's own. A barrier for descending counts from the lowest site at the brink, or from the terrace's if the brink has none. An Ehrlich–Schwoebel barrier is the descent's saddle less that of the terrace's hop. In an exchange the adatom takes the place of an atom of the edge, and pushes it out to the step's foot. Exchange on the terrace and along the foot isn't covered, though on some (100) faces it is the terrace's easier move.", "energies_eV": {"barrier for hopping on the terrace": {"PBEsol": 0.235, "RPBE": 0.173}, "barrier for hopping along the step's foot": {"PBEsol": 0.153, "r²SCAN+rVV10": 0.192, "RPBE": 0.114}, "barrier for descending by a hop": {"PBEsol": 1.302, "r²SCAN+rVV10": 1.219, "RPBE": 1.345}, "Ehrlich–Schwoebel barrier, by a hop": {"PBEsol": 1.097, "RPBE": 1.098}, "barrier for descending by exchange": {"PBEsol": 0.243, "r²SCAN+rVV10": 0.198, "RPBE": 0.314}, "Ehrlich–Schwoebel barrier, by exchange": {"PBEsol": 0.038, "RPBE": 0.067}, "energy at the step's foot, from the terrace": {"PBEsol": -0.557, "RPBE": -0.447}, "adsorption energy at the step's foot": {"PBEsol": -6.289, "r²SCAN+rVV10": -4.93, "RPBE": -4.745}}, "not_found": ["r²SCAN+rVV10 has no barrier for hopping on the terrace, as its search found no stable site or no path for that."], "agreement_between_methods": ["The barrier for hopping along the step's foot spans 0.078 eV among these 3 methods, or 51% of their mean size.", "The adsorption energy at the step's foot spans 1.544 eV among these 3 methods, or 29% of their mean size.", "Of descent by a hop and descent by exchange, descent by exchange is lower in PBEsol, r²SCAN+rVV10 and RPBE.", "They agree on the sign of each energy that more than one of them gives."], "rates_per_second": {"about": "At 25, 100, 250 and 400 °C, for crossing one copy of that saddle from the site that its barrier counts from, by transition-state theory with no tunnelling or recrossing. Every method takes PBEsol's prefactors, which treat the adatom alone, on a held slab, as a quantum harmonic oscillator. The prefactors haven't been checked against measurements, and an error of 0.1 eV in a barrier changes a rate 49-fold at 25 °C and 5.6-fold at 400 °C.", "hopping on the terrace": {"prefactor": "3.1e12, 3.1e12, 3.1e12, 3.1e12 (from vibrations of 2.6, 3.3 and 7.4 THz at the site, and 3.0 and 7.0 THz across the saddle)", "note": "The barrier is under 3 kT from 400 °C in RPBE. The motion is then no longer by separate hops, and the rate is only a scale.", "PBEsol": "3.3e8, 2.1e9, 1.7e10, 5.4e10", "RPBE": "3.7e9, 1.4e10, 6.7e10, 1.6e11", "fastest_over_slowest": "11, 6.9, 4, 2.9"}, "hopping along the step's foot": {"prefactor": "3.1e12, 3.1e12, 3.1e12, 3.1e12 (assumed to be that for hopping on the terrace, so these rates may be tenfold off or more)", "note": "The barrier is under 3 kT from 250 °C in RPBE, and from 400 °C in PBEsol. The motion is then no longer by separate hops, and the rate is only a scale.", "PBEsol": "8.1e9, 2.7e10, 1.0e11, 2.2e11", "r²SCAN+rVV10": "1.8e9, 7.9e9, 4.4e10, 1.1e11", "RPBE": "3.7e10, 9.0e10, 2.5e11, 4.3e11", "fastest_over_slowest": "21, 11, 5.6, 3.8"}, "descending by a hop": {"prefactor": "2.6e12, 2.5e12, 2.5e12, 2.5e12 (from vibrations of 2.4, 3.7 and 7.4 THz at the site, and 4.8 and 5.6 THz across the saddle)", "PBEsol": "2.5e-10, 6.6e-6, 7.2e-1, 4.5e2", "r²SCAN+rVV10": "6.3e-9, 8.7e-5, 4.5e0, 1.9e3", "RPBE": "4.7e-11, 1.7e-6, 2.8e-1, 2.1e2", "fastest_over_slowest": "1.3e2, 50, 16, 8.8"}, "descending by exchange": {"prefactor": "3.1e12, 3.1e12, 3.1e12, 3.1e12 (assumed to be that for hopping on the terrace, so these rates may be tenfold off or more)", "PBEsol": "2.4e8, 1.6e9, 1.4e10, 4.7e10", "r²SCAN+rVV10": "1.4e9, 6.6e9, 3.8e10, 1.0e11", "RPBE": "1.5e7, 1.8e8, 2.9e9, 1.4e10", "fastest_over_slowest": "91, 37, 13, 7.4"}}, "sites_and_saddles_in_PBEsol": {"terrace site": {"nearest_neighbours_A": "1 Ti at 2.22, 1 Ti at 2.29, 1 Ti at 2.30", "distance_beyond_the_edge's_row_A": -3.51, "height_over_the_edge's_row_A": 1.67, "most_displaced_atom_of_the_slab": "Ti, by 0.12 Å", "adatom's_Hirshfeld_moment_muB_along_the_top_layer's": 0.0, "change_in_the_work_function_eV": -0.03, "atoms_around_the_adatom_A": "Co 0.00 0.00 0.00; Ti 0.01 -1.17 -1.89; Ti -1.40 1.28 -1.29; Ti 1.41 1.28 -1.28; Ti -2.81 -1.20 -1.74; Ti 2.83 -1.20 -1.74; Ti 0.01 3.74 -0.86; Ti -1.48 0.03 -3.81; Ti 1.50 0.03 -3.81; Ti 0.01 2.43 -3.32"}, "saddle on the terrace": {"energy_over_the_terrace_site_eV": 0.235, "nearest_neighbours_A": "1 Ti at 2.20, 2 Ti at 2.34", "distance_beyond_the_edge's_row_A": -3.9, "height_over_the_edge's_row_A": 1.7, "most_displaced_atom_of_the_slab": "Ti, by 0.16 Å", "adatom's_Hirshfeld_moment_muB_along_the_top_layer's": 0.01, "change_in_the_work_function_eV": -0.02, "adatom's_rough_share_of_the_motion_along_the_path": 0.8, "atoms_around_the_adatom_A": "Co 0.00 0.00 0.00; Ti 0.00 1.74 -1.33; Ti -1.38 -0.79 -1.72; Ti 1.38 -0.79 -1.72; Ti -2.87 1.65 -1.09; Ti 2.87 1.65 -1.09; Ti 0.00 0.38 -3.80; Ti 0.00 -3.41 -2.23"}, "site at the brink": {"energy_over_the_terrace_site_eV": 0.029, "nearest_neighbours_A": "1 Ti at 2.21, 1 Ti at 2.27, 1 Ti at 2.29", "distance_beyond_the_edge's_row_A": -0.98, "height_over_the_edge's_row_A": 1.57, "most_displaced_atom_of_the_slab": "Ti, by 0.16 Å", "adatom's_Hirshfeld_moment_muB_along_the_top_layer's": -0.01, "change_in_the_work_function_eV": 0.02, "atoms_around_the_adatom_A": "Co 0.00 0.00 0.00; Ti -0.04 -1.19 -1.87; Ti 1.36 1.28 -1.28; Ti -1.42 1.27 -1.27; Ti 2.80 -1.09 -1.62; Ti -2.89 -1.10 -1.63; Ti 1.46 -0.03 -3.76; Ti -1.55 -0.03 -3.76; Ti -0.04 2.40 -3.34"}, "saddle of the descent by a hop": {"energy_over_the_terrace_site_eV": 1.332, "nearest_neighbours_A": "2 Ti at 2.18, 1 Ti at 2.51, 1 Ti at 2.55", "distance_beyond_the_edge's_row_A": 0.43, "height_over_the_edge's_row_A": 0.75, "most_displaced_atom_of_the_slab": "Ti, by 0.52 Å", "adatom's_Hirshfeld_moment_muB_along_the_top_layer's": -0.01, "change_in_the_work_function_eV": 0.09, "adatom's_rough_share_of_the_motion_along_the_path": 0.9, "atoms_around_the_adatom_A": "Co 0.00 0.00 0.00; Ti -1.96 -0.33 -0.89; Ti 1.96 -0.34 -0.89; Ti 0.00 0.64 -2.42; Ti 0.00 -2.32 -1.07; Ti -1.49 -1.66 -3.25; Ti 1.48 -1.66 -3.25; Ti -1.48 3.15 -2.08; Ti 1.47 3.15 -2.08"}, "saddle of the descent by exchange": {"energy_over_the_terrace_site_eV": 0.272, "nearest_neighbours_A": "1 Ti at 2.24, 1 Ti at 2.30, 1 Ti at 2.44, 1 Ti at 2.53", "distance_beyond_the_edge's_row_A": -1.08, "height_over_the_edge's_row_A": 1.36, "most_displaced_atom_of_the_slab": "Ti, by 0.51 Å", "adatom's_Hirshfeld_moment_muB_along_the_top_layer's": -0.45, "change_in_the_work_function_eV": 0.03, "adatom's_rough_share_of_the_motion_along_the_path": 0.22, "atoms_around_the_adatom_A": "Co 0.00 0.00 0.00; Ti -0.82 1.82 -1.02; Ti 0.89 -1.35 -1.63; Ti 1.84 1.16 -1.11; Ti -1.94 -0.91 -1.36; Ti -0.49 0.11 -3.42; Ti -3.66 1.41 -1.07; Ti 0.75 2.56 -3.08"}, "site at the step's foot": {"energy_over_the_terrace_site_eV": -0.557, "nearest_neighbours_A": "1 Ti at 2.21, 1 Ti at 2.30, 2 Ti at 2.39", "distance_beyond_the_edge's_row_A": 1.76, "height_over_the_edge's_row_A": -0.5, "most_displaced_atom_of_the_slab": "Ti, by 0.44 Å", "adatom's_Hirshfeld_moment_muB_along_the_top_layer's": 0.0, "change_in_the_work_function_eV": 0.05, "atoms_around_the_adatom_A": "Co 0.00 0.00 0.00; Ti 0.00 -2.18 0.35; Ti 0.00 1.82 -1.40; Ti -1.42 -0.71 -1.78; Ti 1.42 -0.71 -1.78; Ti -2.86 -1.83 0.13; Ti 2.86 -1.83 0.13; Ti -2.84 1.57 -1.11; Ti 2.84 1.57 -1.11; Ti 0.00 -3.22 -2.30; Ti -1.52 1.39 -3.59; Ti 1.53 1.39 -3.59"}, "saddle along the step's foot": {"energy_over_the_terrace_site_eV": -0.403, "nearest_neighbours_A": "1 Ti at 2.18, 2 Ti at 2.44, 2 Ti at 2.52", "distance_beyond_the_edge's_row_A": 1.85, "height_over_the_edge's_row_A": -0.44, "most_displaced_atom_of_the_slab": "Ti, by 0.15 Å", "adatom's_Hirshfeld_moment_muB_along_the_top_layer's": 0.0, "change_in_the_work_function_eV": 0.11, "adatom's_rough_share_of_the_motion_along_the_path": 0.42, "atoms_around_the_adatom_A": "Co 0.00 0.00 0.00; Ti 0.00 -0.79 -2.03; Ti 1.38 -2.01 0.10; Ti -1.39 -2.01 0.09; Ti 1.43 1.63 -1.28; Ti -1.44 1.63 -1.28; Ti 2.93 -0.85 -1.86; Ti -2.94 -0.85 -1.86; Ti 0.00 1.40 -3.67"}}, "clean_surface": {"work_function_eV": {"PBEsol": 4.04, "r²SCAN+rVV10": 3.88, "RPBE": 3.73}, "largest_Hirshfeld_moment_of_an_atom_muB": {"PBEsol": 0.6, "r²SCAN+rVV10": 1.8, "RPBE": 1.23}}, "free_atom": {"moment_muB": {"PBEsol": 3.0, "r²SCAN+rVV10": 3.0, "RPBE": 3.0}}, "run_times": ["r²SCAN+rVV10 relaxation of a bulk metal in the DFT code (2 atoms): 12 s on 8 vCPUs (AMD EPYC).", "r²SCAN+rVV10 relaxation of a clean slab (108 atoms): 9,922 s on 16 vCPUs (AMD EPYC).", "PBEsol relaxation of a bulk metal in the DFT code (2 atoms): 9 s on 8 vCPUs (AMD EPYC).", "PBEsol relaxation of a clean slab, 2 runs (108 atoms): 1,695 to 2,604 s each on 16 vCPUs (AMD EPYC, Intel Xeon).", "search for sites and paths on the learned potential PET-OMat-S v1.0.0 (109 atoms): 246 s on 8 vCPUs (Intel Xeon).", "PBEsol single points that steer the search in the DFT code, 7 runs (109 atoms): 1,646 to 11,227 s each on 16 vCPUs (AMD EPYC, Intel Xeon, Intel Xeon Platinum 8488C).", "search for sites and paths on the learned potential PET-OMat-S v1.0.0, corrected to the DFT points so far, 13 runs (109 atoms): 190 to 1,159 s each on 8 vCPUs (AMD EPYC, Intel Xeon).", "PBEsol points that settle a minimum, and its search for lower states, in the DFT code, 3 runs (109 atoms): 3,647 to 5,394 s each on 16 vCPUs (Intel Xeon).", "PBEsol points that settle a saddle, and its search for lower states, in the DFT code, 5 runs (109 atoms): 102 to 190 s each on one H100.", "PBEsol single point of a clean slab, with the search for lower states, in the DFT code (108 atoms): 4,026 s on 16 vCPUs (Intel Xeon 6975P-C).", "PBEsol states of a free atom in the DFT code (1 atoms): 26 s on 8 vCPUs (AMD EPYC).", "PBEsol single points for the adatom's vibrations in the DFT code, 2 runs (109 atoms): 2,408 to 3,329 s each on 16 vCPUs (AMD EPYC, AMD EPYC 9755).", "PBEsol single points for the adatom's vibrations in the DFT code, 2 runs (109 atoms): 65 to 82 s each on one H100.", "r²SCAN+rVV10 single point of a clean slab, with the search for lower states, in the DFT code (108 atoms): 5,399 s on 16 vCPUs (AMD EPYC 9755).", "r²SCAN+rVV10 states of a free atom in the DFT code (1 atoms): 152 s on 8 vCPUs (AMD EPYC).", "r²SCAN+rVV10 points that settle a minimum, and its search for lower states, in the DFT code, 3 runs (109 atoms): 2,548 to 4,569 s each on 32 vCPUs (AMD EPYC, Intel Xeon).", "r²SCAN+rVV10 points that settle a saddle, and its search for lower states, in the DFT code, 12 runs (109 atoms): 111 to 327 s each on one H100.", "r²SCAN+rVV10 single points that steer the search in the DFT code, 6 runs (109 atoms): 41 to 134 s each on one H100.", "r²SCAN+rVV10 points that settle a minimum, and its search for lower states, in the DFT code, 4 runs (109 atoms): 134 to 185 s each on one H100.", "RPBE relaxation of a bulk metal in the DFT code (2 atoms): 9 s on 8 vCPUs (AMD EPYC).", "RPBE relaxation of a clean slab, 2 runs (108 atoms): 930 to 3,519 s each on 16 vCPUs (Intel Xeon).", "RPBE single point of a clean slab, with the search for lower states, in the DFT code (108 atoms): 2,625 s on 16 vCPUs (AMD EPYC 9755).", "RPBE states of a free atom in the DFT code (1 atoms): 30 s on 8 vCPUs (AMD EPYC).", "RPBE points that settle a minimum, and its search for lower states, in the DFT code, 3 runs (109 atoms): 2,159 to 3,415 s each on 16 vCPUs (AMD EPYC, Intel Xeon).", "RPBE points that settle a saddle, and its search for lower states, in the DFT code, 6 runs (109 atoms): 84 to 143 s each on one H100.", "RPBE single points that steer the search in the DFT code, 2 runs (109 atoms): 42 to 54 s each on one H100."]}